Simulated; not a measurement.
{"formula": "BaAg2S2", "space_group": "I4/mmm", "property": "Bader charges", "method": {"name": "r²SCAN, with Bader's analysis of the density", "program": "our DFT code", "known_error": "In our tests on over 100 crystals, our DFT code's and VASP's mean charges of an element differed by 0.01 e in the median, and by about 0.3 e at most, in perchlorates, where our DFT code's match a calculation with all the electrons."}, "notes": ["A Bader charge is not an oxidation state: in a salt it's usually smaller, and in an alloy it also counts how the atoms share the space.", "Our own script averages the atoms' charges, and gives any maximum of the density on a bond between two like atoms of a non-metal or metalloid to those atoms.", "The remaining notes are on the crystal's structure and ground state.", "r²SCAN puts Cu's and Ag's filled d levels too high, so such a compound's gap is typically 0.6 to 1.1 eV too narrow, and can close."], "caution": "The crystal's structure or ground state is in some doubt; see the notes after the results.", "structure": {"cell": {"a": 4.075, "c": 13.706}, "sites": [["Ag", "4d", 0, 0.5, 0.25], ["Ba", "2a", 0, 0, 0], ["S", "4e", 0, 0, 0.3774]], "relaxed_in": "r²SCAN", "starting_structure": "a calculated one from the Open Quantum Materials Database"}, "values": {"mean_charges_e": {"Ag": 0.32, "Ba": 1.49, "S": -1.07}, "mean_basin_volumes_Å3": {"Ag": 18.6, "Ba": 26.4, "S": 25.1}}, "ground_state": {"method": "r²SCAN", "program": "our DFT code", "energy_above_hull_meV_per_atom": 44, "magnetic_order": "none"}, "notes_on_the_results": {"notes": ["The remaining notes are on the crystal's structure and ground state.", "The crystal lies 44 meV per atom above another structure of this formula, one from our own calculations in space group R-3.", "Another structure of this formula, a measured one (COD 1509711) in space group P-3m1, lies 18 meV per atom below the crystal."]}, "run_times": {"this_property": ["Our DFT code, r²SCAN single point with Bader charges (5 atoms, 400 k-points): 9 s on 4 vCPUs (AMD EPYC)."]}}